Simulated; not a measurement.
{"formula": "RaIn2I8", "space_group": "C2/m", "property": "relaxed structure and formation energy", "method": {"name": "r²SCAN+rVV10", "program": "our DFT code", "known_error": "On crystals of molecules or chains in our tests, it missed measured formation enthalpies by 0.07 eV per atom and volumes by 3% on average."}, "notes": ["The values with spin–orbit coupling rest on a further run, with no atom moved. All the others leave it out. In our tests on six compounds, our DFT code and VASP differed by 0.01 eV per atom on average in the coupling's effect on the formation energy.", "The hull is built from a list of measured and predicted phases of these elements, in the same method. Most of those were relaxed by a learned potential and then loosely by DFT, which in a few left the potential's cell as it was.", "A label such as I1 counts that element's sites, in the structure's order.", "The formation energy is relative to bcc Ra, fcc In and solid I₂.", "Nearly all the compounds of Ra from which the hull is built are copies of like elements' compounds, so a missing competing phase is likelier than usual.", "Radium has no stable isotope, so this crystal is radioactive.", "The gap of a halide in r²SCAN+rVV10 is typically 25 to 35% too narrow, by our tests.", "With spin–orbit coupling a gap in r²SCAN+rVV10 is usually too narrow, so it needn't be nearer the real one than the gap without."], "caution": "Some of these results are doubtful; see the notes after them.", "values": {"formation_energy_eV_per_atom": -0.958, "energy_above_hull_meV_per_atom": 51, "cohesive_energy_eV_per_atom": 2.65, "band_gap_eV": 2.27, "gap_is_direct": false, "least_direct_gap_eV": 2.3, "density_g_per_cm3": 4.7, "volume_Å3_per_atom": 47.21, "magnetic_order": "none", "formation_energy_with_spin_orbit_eV_per_atom": -0.946, "band_gap_with_spin_orbit_eV": 2.04, "least_direct_gap_with_spin_orbit_eV": 2.06, "dimensions_of_bonding": 1, "is_polar": false, "nearest_neighbours_Å": {"In–I": 2.72, "Ra–I": 3.52}, "neighbours": {"Ra": "6 I (2 at 3.52 and 4 at 3.65 Å) [RaI₆ octahedron, angles 70 to 110°]", "In": "4 I (1 at 2.72, 2 at 2.73 and 1 at 2.76 Å) [InI₄ tetrahedron, angles 100 to 116°]", "I1": "1 In at 2.76 Å and 1 Ra at 3.52 Å", "I2": "1 In at 2.72 Å", "I3": "1 In at 2.73 Å and 1 Ra at 3.65 Å"}, "lowest_mixture_of_other_formulas": [{"formula": "InI3", "space_group": "C2/m", "share_of_atoms": 0.727, "formation_energy_eV_per_atom": -0.614, "structure_is_by_analogy": true}, {"formula": "RaI2", "space_group": "Pnma", "share_of_atoms": 0.273, "formation_energy_eV_per_atom": -2.064, "structure_is_by_analogy": true}], "energy_above_that_mixture_meV_per_atom": 51}, "structure": {"cell": {"a": 15.244, "b": 8.268, "c": 8.663, "beta": 107.96}, "sites": [["Ra", "2a", 0, 0, 0], ["In", "4i", 0.2034, 0, 0.6884], ["I", "4i", 0.1862, 0, 0.3623], ["I", "4i", 0.3905, 0, 0.8152], ["I", "8j", 0.1145, 0.2547, 0.7756]], "relaxed_in": "r²SCAN+rVV10", "before_relaxation": {"source": "a guess, made by putting other elements into another crystal's structure, with its cell estimated from like compounds, by learned potentials and a fit to DFT's volumes", "space_group": "C2/m", "cell": {"a": 15.056, "b": 11.331, "c": 7.55, "beta": 101.46}, "sites": [["Ra", "2a", 0, 0, 0], ["In", "4i", 0.2131, 0, 0.6735], ["I", "4i", 0.2108, 0, 0.3052], ["I", "4i", 0.3866, 0, 0.8519], ["I", "8j", 0.1165, 0.1939, 0.7534]]}}, "notes_on_the_results": {"notes": ["DFT reaches this structure both by itself and after a learned potential has taken the relaxation's first steps. No distortion of lower symmetry was looked for, except any that an order of spins or orbitals brings, so the crystal may be unstable against one.", "The crystal's relaxation moved far from the starting structure.", "Through its 6 I, Ra shares edges with 2 In, and corners with 2 In. Through its 4 I, In shares an edge with 1 Ra, and a corner with 1 Ra.", "The strongest bonds, judged by their lengths, form chains, and the shortest contact between those is I–I at 3.85 Å.", "No moments survive from a start with parallel spins.", "The band gap is indirect, from a point near k = (0.4, 0, 0.1) to the zone-boundary point k = (0, 0, 0.5). The least direct gap lies at Γ. Here k is in the reciprocal axes of the conventional cell."]}, "run_times": {"relaxation_and_ground_state": ["The learned potential PET-MAD, first guess at the structure, which DFT may not use (11 atoms): 15 s on 4 vCPUs (AMD EPYC).", "Our DFT code, r²SCAN+rVV10 single point, 3 runs (11 atoms): from 69 s (15 k-points) to 3.4 min (18 k-points, spin-polarised) on 4 vCPUs (Intel Xeon), summing to 7.9 min.", "Our DFT code, r²SCAN+rVV10 relaxation, 5 runs (11 atoms): from 71 s (15 k-points, 4 steps) to 4.4 min (18 k-points, 22 steps) on 16 vCPUs, summing to 13 min.", "Our DFT code, r²SCAN+rVV10 single point with band energies, 2 runs (11 atoms, 3×3×3 k-mesh): 30 s (bands at 21 k-points) and 34 s (bands at 60 k-points) on 16 vCPUs (Intel Xeon).", "Our DFT code, r²SCAN+rVV10+SOC single point with band energies, 2 runs (11 atoms, 15 k-points): 1.8 min (bands at 10 k-points) and 14 min (with a search for the band edges over many further k-points) on 16 vCPUs (Intel Xeon).", "Together these used 8.5 vCPU-hours."]}}